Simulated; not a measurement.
{"formula": "MgSeO4", "space_group": "Pnma", "property": "electric field gradients and quadrupole couplings", "method": {"name": "r²SCAN", "program": "dft", "known_error": "In our tests on 74 crystals, 83 quadrupole couplings of various elements lay typically 10% from the measured ones, and within 25% four times in five, though small ones can be far off."}, "notes": ["The gradients are for atoms at rest. Vzz is the tensor's principal value of largest size. A coupling is the size of eQVzz/h, for the isotope's tabulated quadrupole moment Q (Stone, IAEA, INDC(NDS)-0833, 2021). A site's number counts its element's sites in the structure's order.", "The remaining notes are on the crystal's structure and ground state.", "The gap in r²SCAN is typically 20 to 30% too narrow, by our tests."], "caution": "Some of these results are doubtful; see the notes after them.", "values": {"sites": {"Mg": {"Vzz_1e21_V_per_m2": 2.13, "asymmetry": 0.93, "Vzz_axis": "at 88° to its shortest bond (to O)", "isotope": "25Mg", "quadrupole_coupling_size_MHz": 10.2, "highest_NQR_line_MHz": 2.74}, "Se": {"Vzz_1e21_V_per_m2": 1.91, "asymmetry": 0.18}, "O1": {"Vzz_1e21_V_per_m2": 18.1, "asymmetry": 0.16, "isotope": "17O", "quadrupole_coupling_size_MHz": 11.2, "highest_NQR_line_MHz": 3.34}, "O2": {"Vzz_1e21_V_per_m2": 17.5, "asymmetry": 0.2, "isotope": "17O", "quadrupole_coupling_size_MHz": 10.8, "highest_NQR_line_MHz": 3.22}, "O3": {"Vzz_1e21_V_per_m2": 17.4, "asymmetry": 0.17, "isotope": "17O", "quadrupole_coupling_size_MHz": 10.8, "highest_NQR_line_MHz": 3.22}}}, "structure": {"cell": {"a": 9.035, "b": 6.712, "c": 4.918}, "sites": [["Mg", "4a", 0, 0, 0], ["Se", "4c", 0.1808, 0.25, 0.4756], ["O", "4c", 0.1219, 0.25, 0.7941], ["O", "4c", 0.3644, 0.25, 0.4444], ["O", "8d", 0.1247, 0.0467, 0.3281]], "relaxed_in": "r²SCAN", "starting_structure": "a calculated one from the Materials Project"}, "ground_state": {"method": "r²SCAN", "program": "dft", "energy_above_hull_meV_per_atom": 0, "magnetic_order": "none"}, "notes_on_the_results": {"notes": ["Where the asymmetry is near 1, Vzz's sign and axis say little."]}, "run_times": {"this_property": ["r²SCAN single point with electric field gradients (24 atoms, 120 k-points): 19 s on 4 vCPUs (AMD EPYC)."]}}